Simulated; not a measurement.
{"formula": "Ba5SrO6", "space_group": "C2/m", "property": "point defect", "of": {"defect": "Cl on O's site", "site": ["O", "8j", 0.2415, 0.3398, 0.7439]}, "method": {"name": "r²SCAN supercell at one k-point, searched from several starting structures in PBEsol, relaxed in VASP, given its energies by single points in our DFT code, corrected for its size, and set against HSE06's band edges", "program": "VASP 6.6.1 for the supercells' structures, with our DFT code for their energies, our DFT code for the band edges and the permittivity, and pydefect 0.10.1 for the correction", "known_error": "Twenty donors' levels were 0.15 eV from measured ones on average, but the seven deeper than 0.1 eV were 0.4 off and the worst 1.4; formation energies were 0.5 eV off for Schottky and Frenkel pairs, nearly all in halides, and a like calculation of neutral oxygen vacancies was 0.8 eV off. All those tests but the oxygen vacancies' had VASP's energies for the supercells, and not our DFT code's. The cells weren't relaxed again in our DFT code, which would usually change the energies only slightly."}, "notes": ["Charges from +1 to −1 were calculated, in a supercell of 48 atoms whose images lie 10.3 Å apart. There, at one mean-value k-point, away from Γ, VASP relaxed eleven defect structures with PBEsol, and then, with r²SCAN, the best at each charge that the defect held. A relaxation stops, often at its first step in the second functional, once it is predicted to gain under 4 meV more in the first or 8 meV in the second, and that gain is counted. One that runs out of steps may have up to 50 meV left. The size correction (after Kumagai and Oba) uses a static permittivity of 47 to 50 by axis. Of two sites it is on the one that is lowest at a charge of +1, by 0.01 eV in PBEsol. Its other charges were started only there, and on another site its levels may differ.", "The remaining notes are on the crystal's structure and ground state.", "The gap in r²SCAN is typically 20 to 30% too narrow, by our tests."], "caution": "Some of these results are doubtful; see the notes after them.", "structure": {"cell": {"a": 6.717, "b": 11.636, "c": 6.706, "beta": 109.49}, "sites": [["Ba", "2a", 0, 0, 0], ["Ba", "4g", 0, 0.3355, 0], ["Ba", "4h", 0, 0.1672, 0.5], ["Sr", "2d", 0, 0.5, 0.5], ["O", "4i", 0.2611, 0, 0.7452], ["O", "8j", 0.2415, 0.3398, 0.7439]], "relaxed_in": "r²SCAN", "starting_structure": "a calculated one from the Alexandria database"}, "values": {"host_band_gap_eV": 3.48, "stable_charges": [1, 0], "further_charges_may_be_stable": true, "transition_levels": [{"charges": "+1/0", "above_valence_band_eV": 3.48, "below_conduction_band_eV": 0.0, "kind": "shallow donor"}], "formation_energy_with_fermi_level_at_valence_band_top_eV": {"+1": -2.34, "0": 1.13}, "formation_energy_with_fermi_level_in_mid_gap_eV": -0.6, "growth_for_these_energies": {"favours_the_defect": "most", "chemical_potentials_from_elements_at_0_K_eV": {"Cl": -4.55, "O": -5.46}, "in_equilibrium_with": ["the phases into which the crystal would decompose, in its place", "solid BaO from the Materials Project", "solid Ba₂O from our own calculations", "solid Ba₂OCl₂ (structure by analogy)"]}}, "ground_state": {"method": "r²SCAN", "program": "our DFT code", "energy_above_hull_meV_per_atom": 13, "magnetic_order": "none"}, "notes_on_the_results": {"notes": ["Aligned by the mean electrostatic potential, HSE06's valence-band top lies 0.73 eV below r²SCAN's, and its conduction-band bottom 0.30 eV above r²SCAN's, whose gap is 2.45 eV with the supercell's settings. Unless it is said below, a deep level stays put while those edges move, so its depth changes by that edge's shift.", "The formation energies and levels are from single points in our DFT code with r²SCAN, at the same k-point, on the structures that VASP relaxed: the perfect cell's and the defect's at a charge of +1. The elements' energies are our DFT code's too, as the chemical potentials are. The structures, the spins, the orbitals that decide which states count and the band masses are VASP's. So are r²SCAN's own gap and band edges above.", "The level (+1/0) is shallow: no deeper state of its electron was found by a search that began in PBEsol, and a hydrogen-like model with a calculated band mass of 0.48 free-electron masses binds it by under 0.01 eV.", "At a charge of +1, it has 1 Sr at 2.85 Å and 5 Ba at 2.99 to 3.07 Å, where O had 1 Sr at 2.65 Å and 5 Ba at 2.73 to 2.85 Å.", "These energies put the crystal 13 meV per atom above its competing phases of other formulas, which is within the functional's error, so it is taken as level with them, which narrows the chemical potentials' range or fixes them.", "At a charge of −1 the extra electrons spread widely from each of the search's usual starting structures that settled in PBEsol, whose conduction band lies too low. So four distorted starting structures were relaxed again at a k-point where that band lies 0.42 eV higher. None gave a settled structure with those electrons localised in the gap. A DX centre isn't ruled out.", "Cl₂ and O₂ are taken as no richer than at 1000 K and 1 bar, and all else is at 0 K. With the Fermi level less than 2.34 eV above the valence-band top its energy is below zero, so it would form until it had pushed the Fermi level back.", "Only the nearest neighbours are listed, so longer bonds may be left out. HSE06 often makes so wide a gap too narrow, by a few tenths of an eV or, in the widest, by over 2 eV, so levels may lie further from one edge or both than is given, and one just inside the true gap may be missed. The edges' error also passes into the formation energies of charged states, and of those with a shallow or localised carrier."]}, "run_times": {"this_property": ["Our DFT code, r²SCAN single point, 3 runs: from 8 s (12 atoms, 36 k-points) to 24 s (48 atoms, 1 k-point) on 4 vCPUs (Intel Xeon), summing to 54 s.", "Our DFT code, HSE06 single point with band energies (12 atoms, 36 k-points, bands at 1 k-point): 40 s on 16 vCPUs (AMD EPYC).", "Our DFT code, r²SCAN single point with band energies (12 atoms, 100 k-points, bands at 4 k-points): 15 s on 4 vCPUs (Intel Xeon Platinum 8124M).", "Our DFT code, r²SCAN DFPT Γ-point phonons, permittivity and Born charges with their ground state (12 atoms, 4×4×4 k-mesh, further k-points of its own for the field's response): 95 s on 4 vCPUs (Intel Xeon 6975P-C).", "pydefect, finite-size charge corrections, 10 runs: 2 s each on 4 vCPUs (AMD EPYC), summing to 20 s.", "Its runs, timed or not, include those on the perfect crystal, and any on an element, but not those behind its hull of competing phases."]}}